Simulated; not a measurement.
{"formula": "NbIrAl2", "space_group": "P4/mmm", "property": "Mössbauer parameters", "of": {"nucleus": "193Ir"}, "method": {"name": "r²SCAN", "program": "dft", "known_error": "These runs use's own PAW data, which differ from the ground state's."}, "notes": ["Spin–orbit coupling is left out, which can move the gradients at and beside Ir. In our tests it moved some heavy elements' by next to nothing, and Bi's in Bi₂Se₃ by over half."], "values": {"sites": {"Ir": {"isomer_shift_mm_per_s": -0.15, "quadrupole_splitting_mm_per_s": 1.58, "Vzz_1e21_V_per_m2": 10.3, "asymmetry": 0, "Vzz_axis": "along c"}}}, "structure": {"cell": {"a": 2.934, "c": 6.979}, "sites": [["Nb", "1a", 0, 0, 0], ["Ir", "1b", 0, 0, 0.5], ["Al", "2h", 0.5, 0.5, 0.2819]], "relaxed_in": "r²SCAN", "starting_structure": "a calculated one from the Alexandria database"}, "ground_state": {"method": "r²SCAN", "program": "dft", "energy_above_hull_meV_per_atom": 70, "magnetic_order": "none"}, "notes_on_the_results": {"notes": ["The parameters are for atoms at rest. Velocities are for the γ ray of 73 keV. The splitting has the sign of eQVzz, for the ground level's tabulated quadrupole moment Q of +751 mb (Stone, IAEA, INDC(NDS)-0833, 2021).", "By Löwdin's projections in the DFT code, Ir's d orbitals hold 8.19 electrons, and dxy + dx²−y² − (dxz + dyz)/2 − dz² is −0.07, with z along the axis of Vzz. These counts move charge from anions to cations, so they compare only between sites with like neighbours, and to about 0.03 electron. A positive imbalance makes Vzz more positive, but uneven p orbitals, which aren't counted, often outweigh it.", "The isomer shift is against Ir metal, from the density at the nucleus by a straight line that is fitted to the measured shifts of 7 sites. So few sites make the known error itself unsure, and five of them are complex ions, which we calculated in salts of our own choice."]}, "run_times": {"this_property": ["r²SCAN single point with electric field gradients (4 atoms, 15,884 k-points): 60 s on 4 vCPUs (Intel Xeon).", "r²SCAN single point with electric field gradients on a coarser k-mesh as a check (4 atoms, 6,272 k-points): 32 s on 4 vCPUs (Intel Xeon).", "r²SCAN single point (4 atoms, 3,468 k-points): 8 s on 4 vCPUs (AMD EPYC).", "Together these used 6.7 vCPU-minutes."]}}